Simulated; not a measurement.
{"formula": "AgZn", "space_group": "Cm", "property": "electric field gradients and quadrupole couplings", "method": {"name": "r²SCAN", "program": "dft", "known_error": "In our tests on 74 crystals, 83 quadrupole couplings of various elements lay typically 10% from the measured ones, and within 25% four times in five, though small ones can be far off."}, "notes": ["The gradients are for atoms at rest. Vzz is the tensor's principal value of largest size. A coupling is the size of eQVzz/h, for the isotope's tabulated quadrupole moment Q (Stone, IAEA, INDC(NDS)-0833, 2021). A site's number counts its element's sites in the structure's order."], "caution": "Some of these results are doubtful; see the notes after them.", "structure": {"cell": {"a": 9.806, "b": 2.954, "c": 6.839, "beta": 109.55}, "sites": [["Ag", "2a", 0, 0, 0], ["Ag", "2a", 0.0218, 0, 0.5784], ["Ag", "2a", 0.3348, 0, 0.2289], ["Zn", "2a", 0.3191, 0, 0.6615], ["Zn", "2a", 0.6423, 0, 0.3453], ["Zn", "2a", 0.7019, 0, 0.8901]], "relaxed_in": "r²SCAN", "starting_structure": "a calculated one from the Alexandria database"}, "values": {"sites": {"Ag1": {"Vzz_1e21_V_per_m2": 0.91, "asymmetry": 0.17}, "Ag2": {"Vzz_1e21_V_per_m2": 1.25, "asymmetry": 0.08}, "Ag3": {"Vzz_1e21_V_per_m2": 1.04, "asymmetry": 0.79}, "Zn1": {"Vzz_1e21_V_per_m2": -1.55, "asymmetry": 0.26, "Vzz_axis": "along a (towards a neighbouring Ag)", "isotope": "67Zn", "quadrupole_coupling_size_MHz": 4.59, "highest_NQR_line_MHz": 1.36}, "Zn2": {"Vzz_1e21_V_per_m2": 1.04, "asymmetry": 0.66, "Vzz_axis": "at 35° to its shortest bond (to Zn)", "isotope": "67Zn", "quadrupole_coupling_size_MHz": 3.06, "highest_NQR_line_MHz": 0.856}, "Zn3": {"Vzz_1e21_V_per_m2": 0.75, "asymmetry": 0.86, "Vzz_axis": "at 34° to its shortest bond (to Zn)", "isotope": "67Zn", "quadrupole_coupling_size_MHz": 2.22, "highest_NQR_line_MHz": 0.6}}}, "ground_state": {"method": "r²SCAN", "program": "dft", "energy_above_hull_meV_per_atom": 12, "magnetic_order": "none"}, "notes_on_the_results": {"notes": ["At Zn1, a coarser mesh of k-points changes the gradient by 7%.", "At Zn3, a coarser mesh of k-points changes the gradient by 7%.", "At Ag1, Ag2 and Ag3, a coarser mesh of k-points may change the gradient by up to a quarter, or by 0.04 × 10²¹ V/m² where it is small.", "Where the asymmetry is near 1, Vzz's sign and axis say little."]}, "run_times": {"this_property": ["r²SCAN single point with electric field gradients, 2 runs (6 atoms): 24 s (2,304 k-points) and 45 s (4,500 k-points) on 16 vCPUs."]}}